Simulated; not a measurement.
{"formula": "TaVIr2", "space_group": "P4/mmm", "property": "electric field gradients and quadrupole couplings", "method": {"name": "r²SCAN", "program": "dft", "known_error": "These runs use the DFT code's usual PAW data, as the ground state did."}, "notes": ["The gradients are for atoms at rest. Vzz is the tensor's principal value of largest size. A coupling is the size of eQVzz/h, for the isotope's tabulated quadrupole moment Q (Stone, IAEA, INDC(NDS)-0833, 2021).", "Spin–orbit coupling is left out, which can move the gradients at and beside Ta and Ir. In our tests it moved some heavy elements' by next to nothing, and Bi's in Bi₂Se₃ by over half.", "The remaining notes are on the crystal's structure and ground state.", "r²SCAN can give a metal moments that are too large, or that the real one lacks, and can choose the wrong order."], "caution": "Some of these results are doubtful; see the notes after them.", "structure": {"cell": {"a": 3.996, "c": 3.738}, "sites": [["Ta", "1a", 0, 0, 0], ["V", "1c", 0.5, 0.5, 0], ["Ir", "2e", 0, 0.5, 0.5]], "relaxed_in": "r²SCAN", "starting_structure": "a calculated one from the Alexandria database"}, "values": {"sites": {"Ta": {"Vzz_1e21_V_per_m2": -3.14, "asymmetry": 0.31, "isotope": "181Ta", "quadrupole_coupling_size_MHz": 241, "highest_NQR_line_MHz": 51.1}, "V": {"Vzz_1e21_V_per_m2": -1.01, "asymmetry": 0.08, "isotope": "51V", "quadrupole_coupling_size_MHz": 1.27, "highest_NQR_line_MHz": 0.273}, "Ir": {"Vzz_1e21_V_per_m2": 6.63, "asymmetry": 0.45, "Vzz_axis": "along c", "isotope": "191Ir", "quadrupole_coupling_size_MHz": 131, "highest_NQR_line_MHz": 67.6}}}, "ground_state": {"method": "r²SCAN", "program": "dft", "energy_above_hull_meV_per_atom": 17, "magnetic_order": "antiferromagnetic"}, "notes_on_the_results": {"notes": ["By Löwdin's projections in the DFT code, Ir's d orbitals hold 7.94 electrons, and dxy + dx²−y² − (dxz + dyz)/2 − dz² is −0.01, with z along the axis of Vzz. These counts move charge from anions to cations, so they compare only between sites with like neighbours, and to about 0.03 electron. A positive imbalance makes Vzz more positive, but uneven p orbitals, which aren't counted, often outweigh it.", "The gradient at Ir is less sure than the known error says.", "At Ta and V, a coarser mesh of k-points may change the gradient by up to a quarter, or by 0.04 × 10²¹ V/m² where it is small.", "The gradients are those of the magnetic state, whose order, uneven filling of the orbitals or slight distortion can give a site a gradient or an asymmetry that the structure's symmetry forbids. Where it makes a site's atoms differ, the largest is given. Vzz runs from +5.25 to +6.63 at Ir. An NQR line leaves out the hyperfine field of that order, which would split it.", "The remaining notes are on the crystal's structure and ground state.", "In its magnetic order, a distortion strains the crystal by up to 0.4%, which is averaged out in the structure that is given."]}, "run_times": {"this_property": ["r²SCAN single point with electric field gradients (8 atoms, 3,380 k-points, spin-polarised): 94 s on 16 vCPUs (Intel Xeon).", "r²SCAN single point with electric field gradients on a coarser k-mesh as a check (8 atoms, 1,584 k-points, spin-polarised): 46 s on 16 vCPUs (Intel Xeon).", "r²SCAN single point (8 atoms, 800 k-points, spin-polarised): 28 s on 16 vCPUs (Intel Xeon).", "Together these used 45 vCPU-minutes."]}}